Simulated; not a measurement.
{"formula": "Hf3FeSi3", "space_group": "C2/m", "property": "Bader charges", "method": {"name": "r²SCAN, with Bader's analysis of the density", "program": "our DFT code", "known_error": "In our tests on over 100 crystals, our DFT code's and VASP's mean charges of an element differed by 0.01 e in the median, and by about 0.3 e at most, in perchlorates, where our DFT code's match a calculation with all the electrons."}, "notes": ["Sites are numbered by element in the order of the structure's list, and are given only where an element's atoms differ by 0.05 e or more.", "A Bader charge is not an oxidation state: in a salt it's usually smaller, and in an alloy it also counts how the atoms share the space.", "Our own script averages the atoms' charges, and gives any maximum of the density on a bond between two like atoms of a non-metal or metalloid to those atoms.", "Electrons between the atoms, as in an electride, count as an atom's unless the density has a maximum there.", "The values leave out spin–orbit coupling.", "The remaining notes are on the crystal's structure and ground state.", "r²SCAN puts the magnetic metals Cr, Fe and Co too low in energy beside many of their compounds, so one that has been made can seem unstable, most of all where that element is among its competing phases.", "r²SCAN can give a metal moments that are too large, or that the real one lacks, and can choose the wrong order."], "values": {"mean_charges_e": {"Hf": 1.43, "Fe": -0.61, "Si": -1.23}, "charges_of_unlike_sites_e": {"Hf1": 1.53, "Hf2": 1.37, "Hf3": 1.39, "Si1": -0.79, "Si2": -1.45, "Si3": -1.44}, "mean_basin_volumes_Å3": {"Hf": 14.4, "Fe": 13.4, "Si": 18.4}}, "structure": {"cell": {"a": 9.793, "b": 3.828, "c": 12.762, "beta": 110.49}, "sites": [["Hf", "4i", 0.0248, 0, 0.3791], ["Hf", "4i", 0.1055, 0, 0.9193], ["Hf", "4i", 0.2464, 0, 0.2256], ["Fe", "4i", 0.2616, 0, 0.59], ["Si", "4i", 0.3659, 0, 0.4514], ["Si", "4i", 0.3843, 0, 0.9254], ["Si", "4i", 0.4605, 0, 0.7631]], "relaxed_in": "r²SCAN", "starting_structure": "a calculated one from the Alexandria database"}, "ground_state": {"method": "r²SCAN", "program": "our DFT code", "energy_above_hull_meV_per_atom": 8, "magnetic_order": "antiferromagnetic"}, "run_times": {"this_property": ["Our DFT code, r²SCAN single point with Bader charges (28 atoms, 256 k-points, spin-polarised): 9.1 min on 16 vCPUs (AMD EPYC)."]}}